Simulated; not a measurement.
{"material": "amorphous Ta₈₃La₁₇ oxide", "family": "optical oxide films and glasses", "design": {"base": "Ta", "second": "La", "second_percent": 17, "third": null, "third_percent": 0, "fourth": null, "fourth_percent": 0}, "nominal_atomic_percent": {"La": 5.11, "O": 69.97, "Ta": 24.92}, "method": "The learned potential PET-MAD-S 1.6 cooled 6 melts of about 100 atoms (starting temperature 4100 to 4500 K) at 90 to 98 K/ps, with its pressure corrected to DFT's, to 45% of their starting temperature, and then to 300 K in a few ps. r²SCAN+rVV10 then relaxed each glass's atoms and volume at 0 K. Springs kept the hot anions from pairing. So fast a quench leaves more disorder than a real glass has, and the composition may really crystallise or unmix. VASP then calculated the cells in r²SCAN+rVV10 at one k-point, without spin. A cell counts as relaxed if no force is over 0.15 eV/Å. A learned potential proposes how the ions follow a strain or a field, and directions in which it slides are pinned. That can leave one cell's modulus a fifth too high. The moduli are Voigt's averages, an upper bound. Neighbours are counted within 1.32 times the cation's usual distance to its three nearest anions, and their means are over the cations. The mean bond length averages each kind of bond's median. The formation energy is from the elements' crystals and molecules, whose runs had their own cutoff and k-meshes, with no correction. The electrons' responses are plain r²SCAN's. The spectrum is of independent electrons on a finer mesh, with the empty bands raised by HSE06's shift. Tauc's line is fitted where α is 30,000 to 200,000 per cm, and no gap is given where it ends well below the cells' lowest transitions. The index is at 633 nm, from ε∞ in a finite field, with that spectrum's dispersion.", "check_against_measurements": {"summary": "Against measurements on dense films and bulk glasses of oxides and oxynitrides, this method's mean error, and its root-mean-square error in a change, were: density 1% low and 5% (45 cases); Young's modulus 18% low and 21% (29 cases); index 1% high and 3% (34 cases); dielectric constant κ 3% low and 37% (76 cases); Tauc gap 13% low and 23% (31 cases, and 1 with no value). Over amorphous materials of all sorts, they were 1% high and 2% for 50 bond lengths, and 1% high and 13% for 53 coordination numbers. No formation energy or thermal conductivity was compared.", "properties": {"density": {"bar": "met", "least_change_taken_as_resolved": "12%"}, "Young's modulus": {"bar": "missed, with an error in a change of 21% (23% among films), against a bar of 11% and 64% for predicting no change", "least_change_taken_as_resolved": "26%"}, "refractive index": {"bar": "missed, with an error in a change of 4.1% among films, against a bar of 3.5% and 19% for predicting no change", "least_change_taken_as_resolved": "7%"}, "dielectric constant κ": {"bar": "missed, with an error in a change of 37% (45% among films), against a bar of 15% and 90% for predicting no change", "least_change_taken_as_resolved": "57%"}, "Tauc gap": {"bar": "missed, with an error in a change of 23%, against a bar of 9% and 39% for predicting no change", "least_change_taken_as_resolved": "26%"}, "mean bond length": {"bar": "missed, with an error in a change of 2.7% among films, against a bar of 2% and 22% for predicting no change", "least_change_taken_as_resolved": "4%"}, "mean coordination number": {"bar": "missed, with an error in a change of 13% (15% among films), against a bar of 10% and 69% for predicting no change", "least_change_taken_as_resolved": "17%"}}}, "density_g_per_cm3": {"mean": 7.294, "standard_error": 0.115, "cells": 6}, "youngs_modulus_gpa": {"mean": 74.639, "standard_error": 2.79, "cells": 6}, "refractive_index": {"mean": 2.049, "standard_error": 0.026, "cells": 4}, "static_dielectric_constant": {"mean": 17.801, "standard_error": 1.448, "cells": 4}, "tauc_gap_ev": {"mean": 4.837, "standard_error": 0.036, "cells": 4}, "mean_coordination": {"mean": 5.878, "standard_error": 0.063, "cells": 6}, "mean_bond_length_angstrom": {"mean": 2.073, "standard_error": 0.003, "cells": 6}, "formation_energy_ev_per_atom": {"mean": -3.148, "standard_error": 0.008, "cells": 6}, "reuss_lower_bound_on_youngs_modulus_gpa": 55.608, "neighbours": {"La": {"O": {"number": 7.5, "median_distance_angstrom": 2.512}}, "O": {"La": {"number": 0.536, "median_distance_angstrom": 2.512}, "Ta": {"number": 1.983, "median_distance_angstrom": 1.954}}, "Ta": {"O": {"number": 5.553, "median_distance_angstrom": 1.954}}}, "spectrum": {"note": "Near and below the gap it includes the defect states that so fast a quench leaves.", "photon_energy_ev": [3.8, 4.3, 4.8, 5.3, 5.8, 6.3, 6.8, 7.3, 7.8], "epsilon_2": [0.0, 0.0, 0.012, 0.586, 2.242, 4.042, 5.092, 5.307, 4.919]}, "notes_on_the_results": {"remarks": ["HSE06's highest filled and lowest empty levels at Γ, which may be a defect's, lie 4.96, 4.74, 4.75, 4.93 eV apart in the cells. It puts the six levels on each side of the gap 1.06 eV further apart, on average, than r²SCAN does.", "Tauc's line is fitted to the cells' mean r²SCAN spectrum of independent electrons, raised by that much, where α is 30,000 to 200,000 cm⁻¹. α first reaches 10,000 cm⁻¹ at 5.00 eV and 100,000 cm⁻¹ at 5.45 eV.", "The cells' own indices are 2.125, 2.025, 2.023, 2.020, and those cells' mean density is 7.245 g/cm³."]}, "run_times": ["melt and quench on the learned potential PET-MAD-S 1.6 (with VASP's single points, to correct its pressure), 6 runs (100 atoms): 5,688 to 10,580 s each on 4 vCPUs (AMD EPYC, Intel Xeon).", "r²SCAN+rVV10 relaxation in VASP, 6 runs (100 atoms): 851 to 6,715 s each on 16 vCPUs (AMD EPYC, Intel Xeon).", "r²SCAN response to a field in VASP, 4 runs (100 atoms): 1,628 to 3,696 s each on 16 vCPUs (Intel Xeon).", "r²SCAN+rVV10 force constants in VASP, 4 runs (100 atoms): 1,047 to 1,734 s each on 16 vCPUs (AMD EPYC).", "r²SCAN+rVV10 elastic constants in VASP, 6 runs (100 atoms): 1,188 to 1,906 s each on 16 vCPUs (AMD EPYC, Intel Xeon).", "HSE06 levels in VASP, 4 runs (100 atoms): 294 to 343 s each on 16 vCPUs (AMD EPYC, Intel Xeon).", "r²SCAN optical spectrum in VASP, 4 runs (100 atoms): 743 to 1,224 s each on 16 vCPUs (AMD EPYC, Intel Xeon).", "r²SCAN response to a field in VASP (again, by damped steps, as the Born charges had missed their sum rule) (100 atoms): 4,869 s on 16 vCPUs (AMD EPYC)."]}